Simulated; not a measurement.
{"formula": "LaRuRhGa2", "space_group": "I-4m2", "property": "Bader charges", "method": {"name": "r²SCAN, with Bader's analysis of the density", "program": "our DFT code", "known_error": "In our tests on over 100 crystals, our DFT code's and VASP's mean charges of an element differed by 0.01 e in the median, and by about 0.3 e at most, in perchlorates, where our DFT code's match a calculation with all the electrons."}, "notes": ["A Bader charge is not an oxidation state: in a salt it's usually smaller, and in an alloy it also counts how the atoms share the space.", "Our own script averages the atoms' charges, and gives any maximum of the density on a bond between two like atoms of a non-metal or metalloid to those atoms.", "Electrons between the atoms, as in an electride, count as an atom's unless the density has a maximum there."], "structure": {"cell": {"a": 4.419, "c": 9.624}, "sites": [["La", "2a", 0, 0, 0], ["Ru", "2c", 0, 0.5, 0.25], ["Rh", "2d", 0, 0.5, 0.75], ["Ga", "4e", 0, 0, 0.3638]], "relaxed_in": "r²SCAN", "starting_structure": "a calculated one from the Alexandria database"}, "values": {"mean_charges_e": {"La": 1.61, "Ru": -0.78, "Rh": -0.87, "Ga": 0.02}, "mean_basin_volumes_Å3": {"La": 21.2, "Ru": 20.6, "Rh": 20.3, "Ga": 15.9}}, "ground_state": {"method": "r²SCAN", "program": "our DFT code", "energy_above_hull_meV_per_atom": 0, "magnetic_order": "none"}, "run_times": {"this_property": ["Our DFT code, r²SCAN single point with Bader charges (5 atoms, 972 k-points): 31 s on 4 vCPUs (AMD EPYC)."]}}